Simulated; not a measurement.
{"material": "amorphous Al₀.₇Ti₀.₃O₁.₆₅ on AlGaAs₂", "family": "amorphous insulators on silicon, germanium and other cubic channels", "design": {"channel": "AlGaAs2", "host": "Al", "guest": "Ti", "share": 0.3, "nitrogen": 0}, "what": "one periodic stack of amorphous Al₀.₇Ti₀.₃O₁.₆₅ and AlGaAs₂(001), with two interfaces", "formula": "Al64Ga24Ti17As40O106", "method": "A stack is periodic, with two abrupt interfaces on AlGaAs₂(001), and has no native oxide, interlayer, hydrogen or fixed charge. Both of the channel's faces end in Al and Ga. The insulator has just enough extra anions to take the electrons of the faces' cut bonds. The channel is an unstrained, ordered cell of eight atoms, and not a random alloy. The insulator was melted and quenched between the faces by the learned potential PET-MAD, with every mass set to 25 u, under restraints that keep the channel whole, its back bonds free of anions, the anions apart and the film unpolarised. Then r²SCAN relaxed it for up to about eight steps at one k-point, with the channel's inner planes held, and lined up the two sides by the potentials at their atoms. The insulator's edges are medians over 6 cells of the glass alone, which PET-MAD quenched and r²SCAN relaxed. They are from PBE0 with 1/ε∞ of exact exchange, in one snapshot of PET-MAD's zero-point and 300 K vibrations. The channel's edges are HSE06's at r²SCAN's lattice, with the valence edge raised as spin–orbit coupling raises r²SCAN's. The code is our DFT code, but for the channel's lattice and spin–orbit shift and the glass's ε∞, which are VASP's.", "check_against_measurements": {"summary": "This method failed its check, against internal photoemission from one group on 12 channels and photoemission from seven groups on silicon. Between channels, a change in the insulator's conduction edge over the channel's valence edge was 0.68 eV off (root mean square), where 0.5 was allowed and predicting no change gives 0.70. A change of insulator was 0.69 eV off for electrons, against 0.64, and 0.87 for holes, against 0.92. Without silica, both were about twice as far off as predicting no change. Against internal photoemission, the conduction edges of insulators other than silica lay 0.5 eV too low on silicon, on average, and 0.5 eV too high on germanium. Barriers for holes were 0.7 eV too high on average, and Al₂O₃'s and HfO₂'s on silicon 0.9 to 2.3 eV too high. Nine of the alloy channels weren't compared, SiGe among them. The channel's gap, which the barrier for electrons subtracts, is unchecked, as are the density, the permittivity and the bonds.", "properties": {}}, "caveats": ["The potential feels no long-range field, and it sets where the ions near the interface end up, and so the interface's dipole. Melting eight pairs again in r²SCAN moved their mean barriers by up to 0.7 eV, and the standard errors leave that out.", "A stack has a gap if r²SCAN gives it over 0.3 eV at its one k-point. The others are averaged in, and the mean is unsound if they are the majority.", "By our own rule, a cell is partly crystallised if its cations' strongest Bragg peak is over half a perfect crystal's. Glassy ones have 0.15 to 0.4 of it, and some lie between.", "The hybrid's gaps of these glasses can miss those of real films by about 2 eV either way. Silica's is 9.9 eV against a measured 8.9 (Afanas'ev and Stesmans, 2000)."], "this_stack": {"electron_barrier_ev": 1.188, "hole_barrier_ev": 3.138, "r2scan_gap_at_one_k_point_ev": 1.55}, "mean_of_all_stacks": {"electron_barrier_ev": 0.657, "hole_barrier_ev": 3.669, "percent_with_a_gap": 100.0}, "partly_crystallised": false, "strongest_bragg_peak_of_the_cations": 0.187, "mean_atom_of_the_channel_faces": {"bonds_to_insulator_anions": 2.125, "bonds_to_insulator_cations": 0.375, "bonds_along_the_face": 0.0, "share_with_under_four_bonds": 0.0}, "largest_force_left_ev_angstrom": 0.035, "quench_ps": 14.1, "structure_from_learned_potential": {"lattice_angstrom": [[11.347, 0.0, 0.0], [0.0, 11.347, 0.0], [0.0, 0.0, 31.131]], "sites_fractional": [["Al", 0.9779, 0.9721, 0.4595], ["Ga", 0.2519, 0.2989, 0.4509], ["Al", 0.9971, 0.5183, 0.462], ["Ga", 0.2332, 0.7014, 0.451], ["Al", 0.5401, 0.0572, 0.4637], ["Ga", 0.7648, 0.2379, 0.4453], ["Al", 0.4889, 0.4934, 0.4634], ["Ga", 0.7454, 0.771, 0.4569], ["As", 0.1038, 0.389, 0.4062], ["As", 0.3775, 0.1416, 0.4166], ["As", 0.1265, 0.8673, 0.4159], ["As", 0.3828, 0.6153, 0.4053], ["As", 0.6285, 0.3806, 0.4132], ["As", 0.8897, 0.109, 0.4053], ["As", 0.6135, 0.892, 0.4136], ["As", 0.8693, 0.6347, 0.4138], ["Al", 0.0016, 0.2491, 0.3625], ["Ga", 0.2547, 0.0036, 0.3689], ["Al", 0.9996, 0.7508, 0.3659], ["Ga", 0.247, 0.5005, 0.363], ["Al", 0.5025, 0.2544, 0.3659], ["Ga", 0.7467, 0.9954, 0.3638], ["Al", 0.4998, 0.7549, 0.3656], ["Ga", 0.7504, 0.504, 0.3662], ["As", 0.1246, 0.125, 0.3189], ["As", 0.3754, 0.375, 0.3189], ["As", 0.1246, 0.625, 0.3189], ["As", 0.3754, 0.875, 0.3189], ["As", 0.6246, 0.125, 0.3189], ["As", 0.8754, 0.375, 0.3189], ["As", 0.6246, 0.625, 0.3189], ["As", 0.8754, 0.875, 0.3189], ["Al", 0.0, 0.0, 0.2734], ["Ga", 0.25, 0.25, 0.2734], ["Al", 0.0, 0.5, 0.2734], ["Ga", 0.25, 0.75, 0.2734], ["Al", 0.5, 0.0, 0.2734], ["Ga", 0.75, 0.25, 0.2734], ["Al", 0.5, 0.5, 0.2734], ["Ga", 0.75, 0.75, 0.2734], ["As", 0.1246, 0.375, 0.2278], ["As", 0.3754, 0.125, 0.2278], ["As", 0.1246, 0.875, 0.2278], ["As", 0.3754, 0.625, 0.2278], ["As", 0.6246, 0.375, 0.2278], ["As", 0.8754, 0.125, 0.2278], ["As", 0.6246, 0.875, 0.2278], ["As", 0.8754, 0.625, 0.2278], ["Al", 0.0, 0.25, 0.1823], ["Ga", 0.25, 0.0, 0.1823], ["Al", 0.0, 0.75, 0.1823], ["Ga", 0.25, 0.5, 0.1823], ["Al", 0.5, 0.25, 0.1823], ["Ga", 0.75, 0.0, 0.1823], ["Al", 0.5, 0.75, 0.1823], ["Ga", 0.75, 0.5, 0.1823], ["As", 0.1246, 0.125, 0.1367], ["As", 0.3754, 0.375, 0.1367], ["As", 0.1246, 0.625, 0.1367], ["As", 0.3754, 0.875, 0.1367], ["As", 0.6246, 0.125, 0.1367], ["As", 0.8754, 0.375, 0.1367], ["As", 0.6246, 0.625, 0.1367], ["As", 0.8754, 0.875, 0.1367], ["Al", 0.9967, 0.0033, 0.0904], ["Ga", 0.2596, 0.2453, 0.0883], ["Al", 0.0045, 0.4957, 0.092], ["Ga", 0.2534, 0.7505, 0.0898], ["Al", 0.5006, 0.0004, 0.092], ["Ga", 0.7531, 0.2509, 0.0884], ["Al", 0.4959, 0.5002, 0.0897], ["Ga", 0.7572, 0.7476, 0.0922], ["As", 0.1295, 0.3795, 0.0445], ["As", 0.3912, 0.119, 0.0421], ["As", 0.1233, 0.8793, 0.048], ["As", 0.3818, 0.6335, 0.0403], ["As", 0.6149, 0.3668, 0.0448], ["As", 0.8874, 0.128, 0.0366], ["As", 0.6335, 0.8782, 0.0505], ["As", 0.8884, 0.6266, 0.0467], ["Al", 0.0533, 0.2272, 0.9943], ["Ga", 0.2474, 0.0007, 0.0001], ["Al", 0.0188, 0.7464, 0.9994], ["Ga", 0.2254, 0.5334, 0.9982], ["Al", 0.5233, 0.2246, 0.9864], ["Ga", 0.7358, 0.0057, 0.0001], ["Al", 0.5369, 0.7522, 0.9992], ["Ga", 0.733, 0.5186, 0.0117], ["O", 0.6612, 0.1464, 0.4792], ["O", 0.214, 0.166, 0.6682], ["O", 0.2674, 0.9518, 0.6583], ["O", 0.6912, 0.6139, 0.8239], ["O", 0.7061, 0.5723, 0.5683], ["O", 0.5418, 0.4514, 0.5175], ["Ti", 0.2751, 0.5159, 0.8941], ["Al", 0.2743, 0.3014, 0.682], ["O", 0.2238, 0.2607, 0.7944], ["O", 0.1606, 0.6253, 0.8746], ["O", 0.8444, 0.1702, 0.7251], ["Al", 0.0013, 0.756, 0.5871], ["O", 0.5613, 0.4421, 0.8096], ["O", 0.1763, 0.3894, 0.7134], ["O", 0.3028, 0.6788, 0.508], ["O", 0.4786, 0.0401, 0.9055], ["O", 0.4278, 0.2186, 0.522], ["Ti", 0.2466, 0.7713, 0.6566], ["Al", 0.879, 0.9072, 0.7926], ["O", 0.2496, 0.8683, 0.8082], ["O", 0.1548, 0.8072, 0.7131], ["Al", 0.4753, 0.7529, 0.6111], ["O", 0.8065, 0.5415, 0.7494], ["O", 0.6794, 0.2479, 0.6596], ["O", 0.0794, 0.0192, 0.5947], ["Ti", 0.3526, 0.0793, 0.6332], ["O", 0.4641, 0.1368, 0.6646], ["Al", 0.4023, 0.1281, 0.8714], ["O", 0.8471, 0.2702, 0.9159], ["O", 0.2702, 0.9537, 0.5332], ["Al", 0.4842, 0.343, 0.9109], ["O", 0.7709, 0.4951, 0.952], ["O", 0.1084, 0.7985, 0.5483], ["O", 0.73, 0.2499, 0.8091], ["O", 0.6517, 0.652, 0.9872], ["O", 0.5557, 0.6132, 0.7407], ["Ti", 0.8623, 0.1346, 0.8665], ["O", 0.5112, 0.8236, 0.9524], ["O", 0.483, 0.999, 0.51], ["Al", 0.2511, 0.1074, 0.7901], ["Al", 0.1253, 0.9294, 0.841], ["Ti", 0.0124, 0.2045, 0.5218], ["Ti", 0.7644, 0.1327, 0.7712], ["O", 0.4656, 0.6019, 0.5895], ["O", 0.2872, 0.1692, 0.5827], ["O", 0.1309, 0.6616, 0.9733], ["O", 0.7353, 0.9583, 0.7698], ["Al", 0.4503, 0.4483, 0.7294], ["O", 0.8644, 0.8871, 0.4821], ["Al", 0.24, 0.2633, 0.9424], ["Ti", 0.5937, 0.9574, 0.7405], ["Al", 0.8119, 0.691, 0.8453], ["O", 0.6616, 0.4108, 0.8781], ["O", 0.6198, 0.8737, 0.6945], ["Al", 0.8519, 0.5121, 0.555], ["Al", 0.5559, 0.9354, 0.558], ["O", 0.9142, 0.6265, 0.5875], ["O", 0.1816, 0.1448, 0.9791], ["O", 0.6188, 0.1017, 0.9747], ["O", 0.8947, 0.8753, 0.5782], ["Ti", 0.5252, 0.3182, 0.5479], ["O", 0.1363, 0.2549, 0.4929], ["O", 0.9227, 0.1917, 0.6401], ["O", 0.3398, 0.4327, 0.4728], ["O", 0.247, 0.8869, 0.9569], ["O", 0.6005, 0.3196, 0.9482], ["O", 0.9544, 0.8266, 0.958], ["Al", 0.7326, 0.3653, 0.9252], ["O", 0.3813, 0.0629, 0.8195], ["Ti", 0.7611, 0.6201, 0.6284], ["O", 0.4963, 0.2517, 0.8641], ["O", 0.4496, 0.5193, 0.6767], ["O", 0.4793, 0.7911, 0.549], ["Al", 0.6136, 0.3144, 0.8352], ["Al", 0.7065, 0.632, 0.9341], ["O", 0.6095, 0.8577, 0.6055], ["Al", 0.4703, 0.7535, 0.9057], ["O", 0.9337, 0.0169, 0.8946], ["O", 0.9532, 0.4787, 0.8818], ["O", 0.3974, 0.2697, 0.9527], ["O", 0.0377, 0.8975, 0.7952], ["O", 0.5551, 0.6324, 0.4794], ["O", 0.699, 0.9948, 0.5426], ["O", 0.5994, 0.3838, 0.7307], ["O", 0.8345, 0.7685, 0.6566], ["O", 0.1066, 0.8485, 0.887], ["O", 0.9148, 0.4868, 0.5063], ["O", 0.8122, 0.7045, 0.9031], ["O", 0.6662, 0.248, 0.5627], ["Ti", 0.0548, 0.5369, 0.8429], ["O", 0.2234, 0.6094, 0.6617], ["Al", 0.5177, 0.6578, 0.6893], ["Al", 0.1582, 0.031, 0.6879], ["Al", 0.7478, 0.1457, 0.531], ["O", 0.0904, 0.4801, 0.7898], ["O", 0.0758, 0.3031, 0.9448], ["Al", 0.6229, 0.0359, 0.9211], ["O", 0.3085, 0.7796, 0.6006], ["O", 0.0689, 0.283, 0.5739], ["O", 0.8835, 0.1177, 0.5616], ["O", 0.1541, 0.0793, 0.8336], ["O", 0.8794, 0.0694, 0.8098], ["O", 0.4155, 0.7569, 0.6671], ["Al", 0.4189, 0.4796, 0.6229], ["Ti", 0.1937, 0.7667, 0.9261], ["O", 0.2675, 0.2025, 0.8898], ["O", 0.6208, 0.6785, 0.6474], ["O", 0.4588, 0.8207, 0.8571], ["O", 0.3436, 0.484, 0.7664], ["Al", 0.2553, 0.5249, 0.5095], ["O", 0.9392, 0.6409, 0.8155], ["Ti", 0.1071, 0.5165, 0.6823], ["O", 0.0438, 0.0381, 0.5057], ["O", 0.4728, 0.8933, 0.7671], ["Al", 0.1583, 0.2407, 0.8487], ["O", 0.0061, 0.2429, 0.8599], ["O", 0.1344, 0.5769, 0.4765], ["Ti", 0.6603, 0.5133, 0.765], ["O", 0.5816, 0.638, 0.9006], ["O", 0.2963, 0.3737, 0.6317], ["Al", 0.9803, 0.3401, 0.9025], ["O", 0.2543, 0.4456, 0.9471], ["O", 0.8377, 0.8443, 0.8433], ["Ti", 0.9816, 0.8084, 0.689], ["Al", 0.7102, 0.872, 0.6494], ["Al", 0.3071, 0.7984, 0.5448], ["O", 0.9016, 0.7941, 0.7455], ["O", 0.2605, 0.4413, 0.5547], ["Al", 0.2251, 0.3153, 0.5834], ["Al", 0.1194, 0.9525, 0.546], ["Al", 0.9637, 0.323, 0.6138], ["O", 0.1819, 0.4051, 0.8642], ["O", 0.0329, 0.4338, 0.6425], ["O", 0.009, 0.6202, 0.7101], ["O", 0.6081, 0.1259, 0.7365], ["O", 0.4054, 0.3026, 0.7114], ["O", 0.0125, 0.9687, 0.6821], ["Al", 0.3709, 0.0794, 0.5423], ["O", 0.7439, 0.4801, 0.6483], ["O", 0.786, 0.0114, 0.6473], ["Al", 0.402, 0.9004, 0.8164], ["O", 0.5309, 0.377, 0.6051], ["O", 0.4466, 0.0167, 0.5883], ["O", 0.7121, 0.1041, 0.8815], ["Al", 0.5815, 0.5377, 0.856], ["O", 0.4332, 0.4731, 0.8841], ["Al", 0.6929, 0.3525, 0.6159], ["Al", 0.2154, 0.4068, 0.7704], ["Al", 0.1627, 0.882, 0.7615], ["Ti", 0.8723, 0.8724, 0.9115], ["Ti", 0.9289, 0.0365, 0.6088], ["Al", 0.5533, 0.2406, 0.6999], ["Ti", 0.5765, 0.6411, 0.5357], ["Al", 0.798, 0.8778, 0.5342], ["O", 0.3332, 0.6787, 0.9171], ["O", 0.7426, 0.9359, 0.9419], ["O", 0.0715, 0.7718, 0.6375], ["O", 0.7092, 0.7575, 0.5171], ["O", 0.8636, 0.2335, 0.4967], ["O", 0.2014, 0.03, 0.744], ["Al", 0.9224, 0.6379, 0.7576], ["O", 0.8393, 0.3781, 0.5864], ["Al", 0.7992, 0.1538, 0.6722]]}, "structure_after_r2scan": {"lattice_angstrom": [[11.347, 0.0, 0.0], [0.0, 11.347, 0.0], [0.0, 0.0, 31.131]], "sites_fractional": [["Al", 0.9755, 0.9686, 0.4588], ["Ga", 0.2498, 0.2893, 0.4526], ["Al", 0.9932, 0.5115, 0.4614], ["Ga", 0.2297, 0.6958, 0.4512], ["Al", 0.5331, 0.0495, 0.4645], ["Ga", 0.7567, 0.2344, 0.4469], ["Al", 0.4895, 0.4684, 0.4645], ["Ga", 0.7487, 0.7718, 0.4541], ["As", 0.105, 0.3833, 0.4068], ["As", 0.3761, 0.1377, 0.4167], ["As", 0.1262, 0.8635, 0.4163], ["As", 0.3845, 0.6106, 0.4078], ["As", 0.6292, 0.3771, 0.4109], ["As", 0.8854, 0.1081, 0.4065], ["As", 0.6104, 0.8889, 0.4134], ["As", 0.869, 0.6314, 0.4131], ["Al", 0.9993, 0.2464, 0.3629], ["Ga", 0.2534, 0.0015, 0.3685], ["Al", 0.9993, 0.7497, 0.3656], ["Ga", 0.247, 0.4992, 0.3636], ["Al", 0.5007, 0.2516, 0.3654], ["Ga", 0.7451, 0.994, 0.3638], ["Al", 0.4971, 0.7511, 0.3656], ["Ga", 0.7504, 0.5024, 0.3648], ["As", 0.1246, 0.125, 0.3189], ["As", 0.3754, 0.375, 0.3189], ["As", 0.1246, 0.625, 0.3189], ["As", 0.3754, 0.875, 0.3189], ["As", 0.6246, 0.125, 0.3189], ["As", 0.8754, 0.375, 0.3189], ["As", 0.6246, 0.625, 0.3189], ["As", 0.8754, 0.875, 0.3189], ["Al", 0.0, 0.0, 0.2734], ["Ga", 0.25, 0.25, 0.2734], ["Al", 0.0, 0.5, 0.2734], ["Ga", 0.25, 0.75, 0.2734], ["Al", 0.5, 0.0, 0.2734], ["Ga", 0.75, 0.25, 0.2734], ["Al", 0.5, 0.5, 0.2734], ["Ga", 0.75, 0.75, 0.2734], ["As", 0.1246, 0.375, 0.2278], ["As", 0.3754, 0.125, 0.2278], ["As", 0.1246, 0.875, 0.2278], ["As", 0.3754, 0.625, 0.2278], ["As", 0.6246, 0.375, 0.2278], ["As", 0.8754, 0.125, 0.2278], ["As", 0.6246, 0.875, 0.2278], ["As", 0.8754, 0.625, 0.2278], ["Al", 0.0, 0.25, 0.1823], ["Ga", 0.25, 0.0, 0.1823], ["Al", 0.0, 0.75, 0.1823], ["Ga", 0.25, 0.5, 0.1823], ["Al", 0.5, 0.25, 0.1823], ["Ga", 0.75, 0.0, 0.1823], ["Al", 0.5, 0.75, 0.1823], ["Ga", 0.75, 0.5, 0.1823], ["As", 0.1246, 0.125, 0.1367], ["As", 0.3754, 0.375, 0.1367], ["As", 0.1246, 0.625, 0.1367], ["As", 0.3754, 0.875, 0.1367], ["As", 0.6246, 0.125, 0.1367], ["As", 0.8754, 0.375, 0.1367], ["As", 0.6246, 0.625, 0.1367], ["As", 0.8754, 0.875, 0.1367], ["Al", 0.9944, 0.0041, 0.0903], ["Ga", 0.2567, 0.247, 0.0889], ["Al", 0.0026, 0.4966, 0.0919], ["Ga", 0.2514, 0.7508, 0.09], ["Al", 0.4996, 0.0007, 0.092], ["Ga", 0.7505, 0.2512, 0.0892], ["Al", 0.4946, 0.5006, 0.0894], ["Ga", 0.7553, 0.7478, 0.0926], ["As", 0.1249, 0.3767, 0.0444], ["As", 0.3845, 0.1188, 0.0429], ["As", 0.117, 0.8755, 0.0482], ["As", 0.3765, 0.6316, 0.0399], ["As", 0.6096, 0.362, 0.0452], ["As", 0.8799, 0.1275, 0.0369], ["As", 0.6287, 0.8747, 0.0503], ["As", 0.8826, 0.6243, 0.0467], ["Al", 0.0443, 0.2244, 0.9952], ["Ga", 0.2405, 0.9991, 0.0018], ["Al", 0.0106, 0.7425, 0.9995], ["Ga", 0.2191, 0.5296, 0.9978], ["Al", 0.5125, 0.22, 0.9866], ["Ga", 0.7277, 0.004, 0.0005], ["Al", 0.5313, 0.7483, 0.9992], ["Ga", 0.7276, 0.5133, 0.0124], ["O", 0.6553, 0.1377, 0.4805], ["O", 0.2073, 0.1573, 0.6688], ["O", 0.2605, 0.9413, 0.66], ["O", 0.6804, 0.6041, 0.8243], ["O", 0.7029, 0.5699, 0.5703], ["O", 0.5676, 0.3851, 0.5048], ["Ti", 0.2617, 0.5088, 0.8929], ["Al", 0.268, 0.294, 0.6815], ["O", 0.2129, 0.2522, 0.7948], ["O", 0.1487, 0.6158, 0.8731], ["O", 0.831, 0.1557, 0.7246], ["Al", 0.9962, 0.7458, 0.5886], ["O", 0.5499, 0.432, 0.81], ["O", 0.1672, 0.3775, 0.7134], ["O", 0.2914, 0.6734, 0.5089], ["O", 0.4631, 0.0318, 0.907], ["O", 0.4097, 0.2035, 0.5209], ["Ti", 0.2351, 0.7596, 0.6598], ["Al", 0.8691, 0.899, 0.7935], ["O", 0.2407, 0.8609, 0.8095], ["O", 0.1494, 0.7955, 0.7149], ["Al", 0.4519, 0.7527, 0.6101], ["O", 0.7943, 0.5368, 0.7487], ["O", 0.6674, 0.2352, 0.6602], ["O", 0.0714, 0.0079, 0.5966], ["Ti", 0.3449, 0.0693, 0.6346], ["O", 0.4551, 0.1268, 0.6663], ["Al", 0.3901, 0.1205, 0.8723], ["O", 0.833, 0.2601, 0.9159], ["O", 0.259, 0.9465, 0.5343], ["Al", 0.4711, 0.3366, 0.9113], ["O", 0.7619, 0.487, 0.9525], ["O", 0.1045, 0.7908, 0.5496], ["O", 0.72, 0.2391, 0.8108], ["O", 0.6451, 0.6461, 0.988], ["O", 0.5397, 0.6, 0.7415], ["Ti", 0.8472, 0.125, 0.8669], ["O", 0.5081, 0.8171, 0.9514], ["O", 0.4772, 0.99, 0.5109], ["Al", 0.2417, 0.0989, 0.7907], ["Al", 0.1164, 0.9219, 0.842], ["Ti", 0.0051, 0.1989, 0.5223], ["Ti", 0.7536, 0.1232, 0.772], ["O", 0.4685, 0.6002, 0.5928], ["O", 0.2805, 0.1591, 0.5844], ["O", 0.1248, 0.6589, 0.9741], ["O", 0.7236, 0.9496, 0.7705], ["Al", 0.4433, 0.4431, 0.7298], ["O", 0.8617, 0.8819, 0.4813], ["Al", 0.2282, 0.257, 0.9427], ["Ti", 0.5816, 0.9531, 0.7416], ["Al", 0.8009, 0.6821, 0.8458], ["O", 0.651, 0.402, 0.8783], ["O", 0.6089, 0.8838, 0.693], ["Al", 0.8461, 0.504, 0.5551], ["Al", 0.5489, 0.9265, 0.5584], ["O", 0.9127, 0.6137, 0.5891], ["O", 0.1721, 0.1415, 0.9805], ["O", 0.6078, 0.0963, 0.975], ["O", 0.8916, 0.8632, 0.5767], ["Ti", 0.5227, 0.2914, 0.545], ["O", 0.1289, 0.2486, 0.4934], ["O", 0.9097, 0.1815, 0.6397], ["O", 0.3382, 0.4233, 0.474], ["O", 0.2467, 0.8836, 0.9588], ["O", 0.5879, 0.3152, 0.9486], ["O", 0.9444, 0.8216, 0.9582], ["Al", 0.7207, 0.3578, 0.9258], ["O", 0.3719, 0.0548, 0.8202], ["Ti", 0.7596, 0.604, 0.6299], ["O", 0.4851, 0.2431, 0.8652], ["O", 0.45, 0.5081, 0.6754], ["O", 0.4615, 0.7887, 0.5497], ["Al", 0.6024, 0.3048, 0.8358], ["Al", 0.6962, 0.6234, 0.9349], ["O", 0.602, 0.8348, 0.6041], ["Al", 0.4628, 0.7456, 0.9054], ["O", 0.9212, 0.007, 0.8943], ["O", 0.9408, 0.4678, 0.8809], ["O", 0.3848, 0.2645, 0.9533], ["O", 0.0283, 0.8885, 0.7964], ["O", 0.5281, 0.5982, 0.4941], ["O", 0.6934, 0.9831, 0.5434], ["O", 0.5921, 0.3749, 0.7317], ["O", 0.8388, 0.7653, 0.6556], ["O", 0.1056, 0.8444, 0.8888], ["O", 0.9094, 0.4842, 0.506], ["O", 0.8006, 0.6963, 0.9035], ["O", 0.6596, 0.2222, 0.5673], ["Ti", 0.0433, 0.526, 0.8422], ["O", 0.215, 0.5976, 0.6656], ["Al", 0.5141, 0.6467, 0.6889], ["Al", 0.1513, 0.0227, 0.6888], ["Al", 0.7435, 0.1339, 0.5316], ["O", 0.0802, 0.4728, 0.7883], ["O", 0.0637, 0.297, 0.945], ["Al", 0.6075, 0.0242, 0.9225], ["O", 0.2929, 0.7685, 0.6019], ["O", 0.0631, 0.2738, 0.5749], ["O", 0.8799, 0.1051, 0.561], ["O", 0.144, 0.0715, 0.8338], ["O", 0.8684, 0.0595, 0.8102], ["O", 0.4113, 0.7455, 0.6668], ["Al", 0.4188, 0.4693, 0.6218], ["Ti", 0.1908, 0.7653, 0.9285], ["O", 0.2556, 0.1959, 0.8901], ["O", 0.6404, 0.6783, 0.658], ["O", 0.4546, 0.8123, 0.8567], ["O", 0.3325, 0.4755, 0.7655], ["Al", 0.2513, 0.5183, 0.5089], ["O", 0.927, 0.6319, 0.8156], ["Ti", 0.0957, 0.5059, 0.6843], ["O", 0.0385, 0.0323, 0.5058], ["O", 0.4603, 0.8845, 0.7667], ["Al", 0.146, 0.2314, 0.8489], ["O", 0.994, 0.2327, 0.8604], ["O", 0.1313, 0.5685, 0.4751], ["Ti", 0.6501, 0.5049, 0.766], ["O", 0.5712, 0.6274, 0.9013], ["O", 0.2934, 0.3653, 0.6311], ["Al", 0.9665, 0.3301, 0.9026], ["O", 0.2418, 0.4416, 0.9462], ["O", 0.8256, 0.835, 0.8434], ["Ti", 0.973, 0.8004, 0.6899], ["Al", 0.7006, 0.8519, 0.6499], ["Al", 0.2813, 0.7895, 0.5461], ["O", 0.8912, 0.7872, 0.746], ["O", 0.2535, 0.4339, 0.5544], ["Al", 0.2207, 0.3066, 0.5831], ["Al", 0.1082, 0.9468, 0.5468], ["Al", 0.955, 0.3132, 0.614], ["O", 0.1696, 0.3964, 0.8634], ["O", 0.0222, 0.4235, 0.6439], ["O", 0.9976, 0.6137, 0.7104], ["O", 0.5947, 0.1207, 0.7397], ["O", 0.3984, 0.2969, 0.711], ["O", 0.0063, 0.9596, 0.6836], ["Al", 0.3618, 0.0665, 0.5434], ["O", 0.7314, 0.4638, 0.6473], ["O", 0.7776, 0.9969, 0.6455], ["Al", 0.3933, 0.8922, 0.8168], ["O", 0.5275, 0.3713, 0.6002], ["O", 0.4404, 0.0054, 0.5898], ["O", 0.6982, 0.09, 0.8822], ["Al", 0.5701, 0.528, 0.8564], ["O", 0.421, 0.4658, 0.8837], ["Al", 0.683, 0.3345, 0.6144], ["Al", 0.2055, 0.3971, 0.7704], ["Al", 0.154, 0.8725, 0.7628], ["Ti", 0.8583, 0.8644, 0.9123], ["Ti", 0.9196, 0.0263, 0.6091], ["Al", 0.5448, 0.2329, 0.7014], ["Ti", 0.5746, 0.6553, 0.5419], ["Al", 0.794, 0.8696, 0.5333], ["O", 0.3243, 0.6736, 0.9163], ["O", 0.7311, 0.9282, 0.9432], ["O", 0.0694, 0.7623, 0.6385], ["O", 0.7009, 0.7534, 0.5146], ["O", 0.8554, 0.2282, 0.4982], ["O", 0.1929, 0.02, 0.7448], ["Al", 0.9116, 0.6308, 0.758], ["O", 0.8315, 0.3677, 0.5853], ["Al", 0.7864, 0.1391, 0.6716]]}, "definitions": "The barrier for holes is the channel's valence edge less the insulator's, and that for electrons is the insulator's conduction edge less the channel's. By our own rule, the glass's valence edge passes over one filled level for every 20 anions, which in oxides usually puts it 0.2 to 0.7 eV under the highest, and with nitrogen can put it further. Its conduction edge passes over up to as many empty levels that are spread over fewer than ten atoms.", "run_times": ["r²SCAN and HSE06 on the channel's crystal in our DFT code (8 atoms): 41 s on 16 vCPUs (AMD EPYC).", "melt, quench and vibrations of the glass with PET-MAD, 6 runs (114 atoms): 2,612 to 3,048 s each on 4 vCPUs (AMD EPYC).", "r²SCAN relaxation of the glass in our DFT code, 6 runs (114 atoms): 104 to 600 s each on 16 vCPUs (AMD EPYC, Intel Xeon).", "levels of the glass in our DFT code, once with HSE06 and twice with dielectric-dependent PBE0, 6 runs (114 atoms): 201 to 953 s each on 16 vCPUs (AMD EPYC).", "melt and quench of the insulator on the channel with PET-MAD, 10 runs (251 atoms): 577 to 1,556 s each on 16 vCPUs (AMD EPYC, Intel Xeon).", "r²SCAN relaxation of the stack in our DFT code, 10 runs (251 atoms): 213 to 813 s each on 16 vCPUs (AMD EPYC, Intel Xeon)."]}